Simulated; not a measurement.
{"formula": "Y4CuPSe2", "space_group": "P2/m", "property": "plasma frequency and Fermi velocity", "method": {"name": "r²SCAN", "program": "The DFT code and BoltzTraP2 26.3.1", "known_error": "In our tests on 28 metals, its plasma frequencies missed the measured ones by 13% in the median and were mostly too high, most of all in the magnets Fe and FeSn, at 1.7 and 2.6 times the measured."}, "notes": ["BoltzTraP2 interpolated the bands from 793 irreducible k-points. The sums over the Fermi surface are at 300 K, without spin–orbit coupling. The plasma frequency is Drude's, unscreened. All electrons are taken to have one mean free path λ, which isn't calculated. Correlations that make electrons heavier are left out."], "values": {"plasma_frequency_eV": 2.61, "rms_fermi_velocity_1e5_m_per_s": 3.39, "resistivity_times_mean_free_path_1e-16_ohm_m2": 26.1, "lowest_plasma_frequency_eV": 2.17, "highest_plasma_frequency_eV": 2.85, "resistivity_times_mean_free_path_along_best_axis_1e-16_ohm_m2": 22.3, "resistivity_times_mean_free_path_along_worst_axis_1e-16_ohm_m2": 34.3}, "structure": {"cell": {"a": 7.002, "b": 3.992, "c": 7.107, "beta": 108.58}, "sites": [["Y", "2m", 0.2582, 0, 0.7663], ["Y", "2n", 0.2474, 0.5, 0.2382], ["Cu", "1a", 0, 0, 0], ["P", "1e", 0.5, 0.5, 0], ["Se", "1f", 0, 0.5, 0.5], ["Se", "1g", 0.5, 0, 0.5]], "relaxed_in": "r²SCAN", "starting_structure": "a calculated one from the Alexandria database"}, "ground_state": {"method": "r²SCAN", "program": "dft", "energy_above_hull_meV_per_atom": 69, "magnetic_order": "none"}, "notes_on_the_results": {"notes": ["The plasma frequency is 2.85 eV at 2° from the normal to the bc plane, 2.76 at 2° from c and 2.17 along b, with a root mean square of 2.61. On their own k-mesh, these sums have 0.53 states per eV and atom at the Fermi level.", "The resistivity times λ is 22.3 × 10⁻¹⁶ Ω m² at 16° from the normal to the bc plane, 24.3 at 16° from c and 34.3 along b, with a harmonic mean of 26.1."]}, "run_times": {"this_property": ["r²SCAN single point with band energies, 5 runs (8 atoms, 240 k-points): from 8 s (bands at 300 k-points) to 16 s (bands at 793 k-points) on 16 vCPUs, summing to 53 s.", "BoltzTraP2, band interpolation and Boltzmann transport, 3 runs (8 atoms, 4 bands): from 3 s (113 irreducible k-points) to 4 s (793 irreducible k-points) on 4 vCPUs (Intel Xeon), summing to 11 s.", "Together these used 15 vCPU-minutes."]}}